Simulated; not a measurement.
{"material": "amorphous Al₆₅La₂₀Hf₉Zr₆ oxide", "family": "amorphous high-κ oxides", "design": {"base": "Al", "second": "Hf", "second_percent": 9, "third": "Zr", "third_percent": 6, "fourth": "La", "fourth_percent": 20, "nitrogen": 0}, "nominal_atomic_percent": {"Al": 25.24, "Hf": 3.5, "La": 7.77, "O": 61.17, "Zr": 2.33}, "method": "One cell of this glass, which learned potentials quenched from the melt and DFT then relaxed. One cell's values scatter about the glass's. Springs kept the hot anions from pairing. So fast a quench leaves more disorder than a real glass has, and the composition may really crystallise or unmix. VASP then calculated the cells in r²SCAN+rVV10 at one k-point, without spin. A cell counts as relaxed if no force is over 0.15 eV/Å. A learned potential proposes how the ions follow a strain or a field, and directions in which it slides are pinned. That can leave one cell's modulus a fifth too high. The moduli are Voigt's averages, an upper bound. Neighbours are counted within 1.32 times the cation's usual distance to its three nearest anions, and their means are over the cations. The mean bond length averages each kind of bond's median. The formation energy is from the elements' crystals and molecules, whose runs had their own cutoff and k-meshes, with no correction. The electrons' responses are plain r²SCAN's. The spectrum is of independent electrons on a finer mesh, with the empty bands raised by HSE06's shift. Tauc's line is fitted where α is 30,000 to 200,000 per cm, and no gap is given where it ends well below the cells' lowest transitions. The index is at 633 nm, from ε∞ in a finite field, with that spectrum's dispersion.", "check_against_measurements": {"summary": "Against measurements on dense films and bulk glasses of oxides and oxynitrides, this method's mean error, and its root-mean-square error in a change, were: density 1% low and 5% (45 cases); Young's modulus 18% low and 21% (29 cases); index 1% high and 3% (34 cases); dielectric constant κ 3% low and 37% (76 cases); Tauc gap 13% low and 23% (31 cases, and 1 with no value). Over amorphous materials of all sorts, they were 1% high and 2% for 50 bond lengths, and 1% high and 13% for 53 coordination numbers. No formation energy or thermal conductivity was compared.", "properties": {"density": {"bar": "met", "least_change_taken_as_resolved": "12%"}, "Young's modulus": {"bar": "missed, with an error in a change of 21% (23% among films), against a bar of 11% and 64% for predicting no change", "least_change_taken_as_resolved": "26%"}, "refractive index": {"bar": "missed, with an error in a change of 4.1% among films, against a bar of 3.5% and 19% for predicting no change", "least_change_taken_as_resolved": "7%"}, "dielectric constant κ": {"bar": "missed, with an error in a change of 37% (45% among films), against a bar of 15% and 90% for predicting no change", "least_change_taken_as_resolved": "57%"}, "Tauc gap": {"bar": "missed, with an error in a change of 23%, against a bar of 9% and 39% for predicting no change", "least_change_taken_as_resolved": "26%"}, "mean bond length": {"bar": "missed, with an error in a change of 2.7% among films, against a bar of 2% and 22% for predicting no change", "least_change_taken_as_resolved": "4%"}, "mean coordination number": {"bar": "missed, with an error in a change of 13% (15% among films), against a bar of 10% and 69% for predicting no change", "least_change_taken_as_resolved": "17%"}}}, "atoms_in_the_cell": {"Al": 26, "Hf": 4, "La": 8, "O": 63, "Zr": 2}, "density_g_per_cm3": 4.86, "youngs_modulus_gpa": 117.933, "mean_coordination": 5.3, "mean_bond_length_angstrom": 2.029, "formation_energy_ev_per_atom": -3.438, "static_dielectric_constant": 13.954, "refractive_index": 1.838, "tauc_gap_ev": 5.948, "bulk_modulus_gpa": 91.429, "shear_modulus_gpa": 45.888, "electronic_dielectric_constant": 3.308, "hse06_gap_between_levels_at_gamma_ev": 5.683, "failures": [], "structure_from_the_learned_potential": {"cubic_cell_side_angstrom": 10.842, "positions_angstrom": {"Al": [[5.145, 1.145, 3.213], [8.838, 0.484, 5.838], [8.698, 9.399, 10.502], [6.617, 4.121, 3.542], [10.749, 7.653, 4.374], [9.247, 3.96, 7.671], [5.48, 9.452, 2.121], [2.753, 6.915, 5.05], [2.516, 8.144, 1.854], [5.942, 6.091, 5.738], [10.194, 0.62, 8.762], [4.34, 0.737, 6.292], [9.088, 2.385, 3.891], [2.869, 9.488, 4.455], [7.985, 9.166, 7.96], [4.835, 6.595, 2.898], [4.219, 7.54, 10.516], [2.346, 2.928, 2.191], [2.622, 0.382, 2.51], [4.463, 8.365, 6.998], [9.531, 6.84, 7.142], [0.804, 4.499, 3.892], [8.914, 5.319, 4.688], [5.275, 9.824, 9.692], [6.719, 2.589, 6.121], [7.47, 1.012, 1.666]], "Hf": [[5.42, 3.427, 0.966], [7.744, 5.966, 10.21], [10.114, 7.201, 1.235], [2.03, 5.516, 0.738]], "La": [[0.94, 1.616, 5.666], [2.747, 1.885, 9.266], [6.827, 1.736, 9.185], [1.138, 8.641, 9.276], [9.883, 3.471, 0.429], [3.656, 3.856, 5.616], [7.569, 8.571, 4.496], [10.474, 10.643, 2.145]], "O": [[8.381, 10.58, 0.864], [1.367, 1.486, 1.723], [4.513, 6.004, 4.605], [9.166, 4.901, 9.174], [1.888, 5.418, 4.96], [8.983, 5.564, 1.013], [5.651, 6.38, 10.071], [5.968, 7.84, 6.215], [3.776, 6.754, 1.407], [2.105, 0.23, 4.262], [5.983, 7.963, 2.86], [3.813, 1.724, 2.134], [5.702, 5.056, 2.378], [1.031, 0.255, 9.088], [2.207, 3.134, 3.957], [5.489, 5.255, 7.219], [7.858, 1.754, 5.087], [7.363, 6.203, 4.636], [4.534, 0.489, 9.366], [8.267, 7.766, 0.15], [10.451, 9.0, 0.294], [0.296, 6.812, 7.838], [7.785, 3.074, 7.438], [10.39, 5.92, 3.932], [6.536, 10.78, 2.776], [8.95, 1.885, 2.184], [3.953, 9.832, 6.006], [3.368, 7.917, 3.565], [9.958, 0.937, 7.061], [9.556, 7.83, 5.679], [6.07, 3.953, 5.201], [0.967, 4.266, 2.077], [4.166, 10.275, 3.029], [2.672, 8.461, 0.057], [5.753, 1.472, 7.086], [9.795, 8.369, 3.009], [8.23, 7.429, 8.178], [4.794, 3.299, 9.75], [9.151, 5.245, 6.438], [1.447, 8.312, 4.943], [7.865, 10.007, 6.422], [10.509, 3.245, 4.532], [3.0, 6.148, 9.758], [2.964, 1.648, 6.914], [4.472, 8.535, 8.782], [1.264, 3.913, 10.272], [1.203, 6.956, 2.03], [0.452, 6.379, 10.504], [3.396, 4.006, 1.161], [6.25, 2.557, 2.754], [7.058, 4.113, 10.82], [8.342, 4.022, 3.651], [4.725, 1.577, 4.816], [0.142, 3.589, 7.623], [2.839, 4.258, 7.905], [9.447, 9.793, 8.87], [9.854, 0.53, 4.384], [9.314, 1.789, 9.718], [6.259, 1.568, 0.53], [3.236, 7.204, 6.704], [5.189, 9.056, 0.44], [1.799, 9.698, 2.174], [7.001, 9.866, 9.266]], "Zr": [[4.512, 5.067, 8.867], [1.078, 5.074, 8.602]]}}, "structure_relaxed_by_dft": {"cubic_cell_side_angstrom": 10.83, "positions_angstrom": {"Al": [[5.157, 1.161, 3.222], [8.816, 0.475, 5.808], [8.675, 9.396, 10.473], [6.617, 4.145, 3.538], [10.751, 7.63, 4.358], [9.232, 3.932, 7.643], [5.484, 9.454, 2.122], [2.77, 6.905, 5.058], [2.506, 8.131, 1.877], [5.955, 6.065, 5.74], [10.168, 0.603, 8.736], [4.334, 0.724, 6.295], [9.084, 2.371, 3.876], [2.859, 9.478, 4.418], [7.959, 9.141, 7.934], [4.827, 6.598, 2.899], [4.209, 7.543, 10.525], [2.341, 2.929, 2.184], [2.624, 0.394, 2.535], [4.47, 8.348, 6.997], [9.518, 6.824, 7.133], [0.809, 4.489, 3.891], [8.923, 5.287, 4.677], [5.268, 9.829, 9.688], [6.679, 2.537, 6.077], [7.457, 1.019, 1.658]], "Hf": [[5.417, 3.448, 0.963], [7.724, 5.965, 10.169], [10.086, 7.197, 1.219], [2.021, 5.515, 0.743]], "La": [[0.93, 1.624, 5.695], [2.732, 1.9, 9.271], [6.81, 1.788, 9.179], [1.156, 8.637, 9.275], [9.848, 3.489, 0.422], [3.653, 3.856, 5.617], [7.582, 8.538, 4.465], [10.458, 10.633, 2.126]], "O": [[8.353, 10.558, 0.865], [1.377, 1.473, 1.707], [4.519, 5.989, 4.604], [9.154, 4.885, 9.142], [1.888, 5.419, 4.95], [8.934, 5.567, 0.999], [5.629, 6.373, 10.087], [5.974, 7.819, 6.21], [3.762, 6.743, 1.407], [2.133, 0.266, 4.3], [5.981, 7.957, 2.849], [3.811, 1.736, 2.163], [5.699, 5.066, 2.362], [1.029, 0.255, 9.028], [2.198, 3.134, 3.956], [5.535, 5.246, 7.24], [7.834, 1.732, 5.039], [7.362, 6.167, 4.617], [4.502, 0.497, 9.374], [8.265, 7.758, 0.12], [10.437, 9.0, 0.288], [0.286, 6.818, 7.849], [7.782, 3.039, 7.375], [10.387, 5.904, 3.917], [6.534, 10.782, 2.783], [8.945, 1.881, 2.164], [3.944, 9.81, 6.006], [3.389, 7.89, 3.565], [9.918, 0.936, 7.043], [9.56, 7.803, 5.666], [6.063, 3.952, 5.198], [0.959, 4.256, 2.076], [4.169, 10.27, 3.039], [2.667, 8.489, 0.095], [5.762, 1.419, 7.098], [9.785, 8.358, 3.005], [8.205, 7.401, 8.165], [4.768, 3.332, 9.747], [9.153, 5.229, 6.425], [1.461, 8.291, 4.922], [7.861, 9.974, 6.389], [10.49, 3.25, 4.545], [2.973, 6.183, 9.754], [2.972, 1.665, 6.907], [4.466, 8.527, 8.785], [1.269, 3.908, 10.264], [1.192, 6.948, 2.032], [0.424, 6.35, 10.505], [3.389, 4.007, 1.166], [6.25, 2.575, 2.746], [7.069, 4.077, 10.765], [8.339, 4.005, 3.633], [4.782, 1.595, 4.842], [0.144, 3.564, 7.617], [2.829, 4.276, 7.884], [9.431, 9.767, 8.842], [9.849, 0.537, 4.361], [9.307, 1.771, 9.714], [6.226, 1.567, 0.539], [3.257, 7.167, 6.715], [5.188, 9.053, 0.445], [1.798, 9.672, 2.277], [6.994, 9.857, 9.251]], "Zr": [[4.484, 5.097, 8.844], [1.058, 5.07, 8.594]]}}, "run_times": ["melt and quench on the learned potential PET-MAD-S 1.6 (with VASP's single points, to correct its pressure), 6 runs (103 atoms): 5,715 to 5,945 s each on 4 vCPUs (AMD EPYC).", "r²SCAN+rVV10 relaxation in VASP, 6 runs (103 atoms): 387 to 1,584 s each on 16 vCPUs (AMD EPYC, Intel Xeon).", "r²SCAN response to a field in VASP, 4 runs (103 atoms): 1,110 to 2,257 s each on 16 vCPUs (AMD EPYC, Intel Xeon).", "r²SCAN response to a field in VASP (again, by damped steps, as the Born charges had missed their sum rule) (103 atoms): 2,574 s on 16 vCPUs (AMD EPYC).", "r²SCAN+rVV10 force constants in VASP, 4 runs (103 atoms): 737 to 1,438 s each on 16 vCPUs (AMD EPYC).", "r²SCAN+rVV10 elastic constants in VASP, 6 runs (103 atoms): 1,220 to 1,785 s each on 16 vCPUs (AMD EPYC, Intel Xeon).", "HSE06 levels in VASP, 4 runs (103 atoms): 136 to 233 s each on 16 vCPUs (AMD EPYC, Intel Xeon).", "r²SCAN optical spectrum in VASP, 4 runs (103 atoms): 617 to 1,193 s each on 16 vCPUs (AMD EPYC, Intel Xeon)."]}